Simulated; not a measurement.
{"formula": "K2AgP4O12", "space_group": "Cc", "property": "electric field gradients and quadrupole couplings", "method": {"name": "r²SCAN", "program": "dft", "known_error": "In our tests on 74 crystals, none a known magnet or with a U, 83 quadrupole couplings lay typically 10% from the measured ones, but small ones can be far off, and in four salts with nearly degenerate d orbitals Fe's Mössbauer splittings were mostly 1.6 to 3 times too large."}, "notes": ["The gradients are for atoms at rest. Vzz is the tensor's principal value of largest size. A coupling is the size of eQVzz/h, for the isotope's tabulated quadrupole moment Q (Stone, IAEA, INDC(NDS)-0833, 2021). A site's number counts its element's sites in the structure's order.", "The gradients are those of the magnetic state, whose order, uneven filling of the orbitals or slight distortion can give a site a gradient or an asymmetry that the structure's symmetry forbids. Where it makes a site's atoms differ, the largest is given. An NQR line leaves out the hyperfine field of that order, which would split it.", "The remaining notes are on the crystal's structure and ground state.", "r²SCAN can choose the wrong magnetic order, or give one to a crystal that really has none."], "caution": "Some of these results are doubtful; see the notes after them.", "structure": {"cell": {"a": 11.088, "b": 12.568, "c": 8.018, "beta": 100.51}, "sites": [["K", "4a", 0, 0.1248, 0], ["K", "4a", 0.1994, 0.3599, 0.812], ["Ag", "4a", 0.3671, 0.1602, 0.1502], ["P", "4a", 0.0372, 0.1587, 0.4734], ["P", "4a", 0.1855, 0.3181, 0.3265], ["P", "4a", 0.247, 0.0718, 0.7285], ["P", "4a", 0.4825, 0.0788, 0.6017], ["O", "4a", 0.0022, 0.3454, 0.9678], ["O", "4a", 0.0126, 0.2338, 0.6087], ["O", "4a", 0.0888, 0.2226, 0.3267], ["O", "4a", 0.0959, 0.4159, 0.2598], ["O", "4a", 0.1523, 0.0869, 0.5534], ["O", "4a", 0.2112, 0.1379, 0.8644], ["O", "4a", 0.2571, 0.0464, 0.2535], ["O", "4a", 0.2557, 0.2945, 0.1865], ["O", "4a", 0.2532, 0.3436, 0.4977], ["O", "4a", 0.371, 0.1207, 0.6851], ["O", "4a", 0.4407, 0.4129, 0.8845], ["O", "4a", 0.4692, 0.0372, 0.0589]], "relaxed_in": "r²SCAN", "starting_structure": "a guess, made by putting other elements into another crystal's structure, and relaxing or resizing it with learned potentials"}, "values": {"sites": {"K1": {"Vzz_1e21_V_per_m2": 2.2, "asymmetry": 0.4, "Vzz_axis": "at 77° to its shortest bond (to O)", "isotope": "39K", "quadrupole_coupling_size_MHz": 3.2, "highest_NQR_line_MHz": 1.64}, "K2": {"Vzz_1e21_V_per_m2": -2.03, "asymmetry": 0.85, "Vzz_axis": "towards a neighbouring O", "isotope": "39K", "quadrupole_coupling_size_MHz": 2.96, "highest_NQR_line_MHz": 1.65}, "Ag": {"Vzz_1e21_V_per_m2": -12.6, "asymmetry": 0.12}, "P1": {"Vzz_1e21_V_per_m2": -7.97, "asymmetry": 0.5}, "P2": {"Vzz_1e21_V_per_m2": -7.63, "asymmetry": 0.62}, "P3": {"Vzz_1e21_V_per_m2": -8.03, "asymmetry": 0.44}, "P4": {"Vzz_1e21_V_per_m2": -7.81, "asymmetry": 0.42}, "O1": {"Vzz_1e21_V_per_m2": 7.81, "asymmetry": 0.13, "isotope": "17O", "quadrupole_coupling_size_MHz": 4.84, "highest_NQR_line_MHz": 1.45}, "O2": {"Vzz_1e21_V_per_m2": 9.33, "asymmetry": 0.41, "isotope": "17O", "quadrupole_coupling_size_MHz": 5.78, "highest_NQR_line_MHz": 1.68}, "O3": {"Vzz_1e21_V_per_m2": 13.4, "asymmetry": 0.38, "isotope": "17O", "quadrupole_coupling_size_MHz": 8.33, "highest_NQR_line_MHz": 2.43}, "O4": {"Vzz_1e21_V_per_m2": 13.0, "asymmetry": 0.47, "isotope": "17O", "quadrupole_coupling_size_MHz": 8.07, "highest_NQR_line_MHz": 2.33}, "O5": {"Vzz_1e21_V_per_m2": 14.0, "asymmetry": 0.19, "isotope": "17O", "quadrupole_coupling_size_MHz": 8.66, "highest_NQR_line_MHz": 2.58}, "O6": {"Vzz_1e21_V_per_m2": 7.85, "asymmetry": 0.07, "isotope": "17O", "quadrupole_coupling_size_MHz": 4.86, "highest_NQR_line_MHz": 1.46}, "O7": {"Vzz_1e21_V_per_m2": 9.52, "asymmetry": 0.5, "isotope": "17O", "quadrupole_coupling_size_MHz": 5.9, "highest_NQR_line_MHz": 1.69}, "O8": {"Vzz_1e21_V_per_m2": 9.04, "asymmetry": 0.6, "isotope": "17O", "quadrupole_coupling_size_MHz": 5.59, "highest_NQR_line_MHz": 1.58}, "O9": {"Vzz_1e21_V_per_m2": 7.42, "asymmetry": 0.21, "isotope": "17O", "quadrupole_coupling_size_MHz": 4.6, "highest_NQR_line_MHz": 1.37}, "O10": {"Vzz_1e21_V_per_m2": 13.9, "asymmetry": 0.34, "isotope": "17O", "quadrupole_coupling_size_MHz": 8.59, "highest_NQR_line_MHz": 2.52}, "O11": {"Vzz_1e21_V_per_m2": 7.61, "asymmetry": 0.06, "isotope": "17O", "quadrupole_coupling_size_MHz": 4.71, "highest_NQR_line_MHz": 1.41}, "O12": {"Vzz_1e21_V_per_m2": 9.39, "asymmetry": 0.49, "isotope": "17O", "quadrupole_coupling_size_MHz": 5.81, "highest_NQR_line_MHz": 1.67}}}, "ground_state": {"method": "r²SCAN", "program": "dft", "energy_above_hull_meV_per_atom": 0, "magnetic_order": "ferromagnetic", "kind_of_order_is_decided_in_this_method": false}, "notes_on_the_results": {"notes": ["Where the asymmetry is near 1, Vzz's sign and axis say little.", "The remaining notes are on the crystal's structure and ground state.", "The magnetic order is undecided, since the lowest states are too close to rank with confidence.", "Without a U, the gap in r²SCAN of a compound with moments on an open d shell can be several times too narrow."]}, "run_times": {"this_property": ["r²SCAN single point with electric field gradients (38 atoms, 75 k-points, spin-polarised): 2.8 min on 16 vCPUs (Intel Xeon)."]}}